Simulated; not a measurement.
{"reaction": "[AgCl₂]⁻ + Cl⁻ + H₂O ⇌ [AgCl₃(H₂O)]²⁻", "what": "Binding of Cl⁻, to give Ag(I) with 3 × chloride, at a net charge of −2", "ligand": {"name": "chloride", "as_a_neutral_molecule": "HCl", "SMILES_without_its_movable_protons,_and_with_its_donors_numbered": "[Cl-:1]"}, "about": "An equilibrium in water at 25 °C and infinite dilution, of the sort that decides what wet etches, cleans and polishes dissolve and keep in solution. A complex here has one central atom, and is given in its lowest form found, with whatever number of bound waters that has. Ions and ligands are crossed to fill series, so many of these species would really precipitate, polymerise or react further, or form too slowly to be seen, and none of that is considered.", "series": ["Binding of Cl⁻, to give M(I) with 3 × chloride, at a net charge of −2", "Binding of L, with a charge of −1, to give Ag(I) with 3 × L, at a net charge of −2", "Binding of Cl⁻, to give Ag(I) with n × chloride, at a net charge of +1 − n"], "method": {"solvent": "There are two models of the water, both inside a continuum. The fuller one gives each solute 12 explicit outer waters, beyond any that are bound to its centre. The other has no outer waters. The continuum has no hydrogen bonds, and hydrates small or highly charged ions too weakly, so without outer waters a reaction that neutralises charge is often too favourable by many powers of ten.", "structures": "The learned potential OrbMol-v2, with a cheap continuum and corrections from DFT, searched the number of bound waters, the donors, the protons' places, the shape and the conformation. The lowest forms were then relaxed in B3LYP-D4 by PySCF, in C-PCM water with SMD's radii, with def2-SVP on H to F, def2-TZVP on heavier atoms (less the main groups' f functions), and diffuse functions on N, chalcogens and halogens. They were ranked by their free energy in ωB97M-V, the main method, less 8 kJ/mol for each bound water, which is our estimate of its gain from outer waters. The lowest was given outer waters, as were any close second and any likely form with one or two more bound waters, which may last only among outer ones. The lowest of those was then taken, by that method and the potential's vibrations, or by DFT's own where those were in doubt. It's used in every method. The model with no outer waters uses the form from which that cluster was begun, which needn't be its own lowest. Except under its clusters, a species is described below as it is with no outer waters.", "outer_waters": "The learned potential searched about 250 arrangements of the outer waters on that form, and B3LYP-D4 relaxed the whole of the likeliest cluster in which the solute keeps its protons and ligands. Its vibrations are from one-sided differences of DFT's forces, less the potential's estimate of their anharmonic error. A solute X has the chemical potential of X(H₂O)₁₂, less that of (H₂O)₁₂ at a twelfth of the liquid's concentration. One minimum so stands for the liquid's many arrangements. Bound waters may come off as it relaxes, which leaves more than 12 outer ones, and those further ones are subtracted at water's own chemical potential. The solute's conformation isn't searched again among the waters, so it may keep an inner hydrogen bond that they would really open. A free ligand, or an ion with only water's ligands, usually has the mean of two or three independent searches. Any CCSD(T) value with outer waters is ωB97M-V's, plus what CCSD(T) changes in the reaction without them, in which each proton is for this counted as H₃O⁺ less H₂O. There is none if a species has another form among the waters.", "free_energies": "All methods share the terms for nuclear motion: a rigid rotor with B3LYP-D4's unscaled harmonic vibrations, from differences of its forces, with Grimme's free-rotor entropy for modes under about 100 cm⁻¹. Small imaginary wavenumbers, which waters' nearly free turns often give, count as real. The terms include the spin's multiplicity and the symmetry number, which for a complex and its clusters is that of its donors on the nearest ideal polyhedron, halved if it's chiral and its ligand isn't. A linear complex has the whole molecule's, if that is larger. Other forms, conformers and orbital degeneracy aren't counted. Solutes are at 1 mol/L, and water is the pure liquid.", "energies": "Final energies are single points by PySCF, in the def2-TZVPD basis with density fitting, in SMD's continuum of water at 25 °C, with SMD18's radii for Br and I and at least 2 Å for each metal. Elements past Kr have def2's scalar-relativistic core potentials, and there is no other relativity, no spin–orbit coupling and no counterpoise correction. The second continuum is C-PCM, with 1.2 times the van der Waals radii (1.32 Å for H, and at least 2.4 Å for metals) and no surface tensions. The values in a vacuum are on the same structures. There most ions with two or more negative charges don't bind their last electrons, which only the basis holds in. CCSD(T) is a composite estimate of its basis limit in a vacuum, with ωB97M-V's solvation energy added: Hartree–Fock in quadruple zeta, MP2's correlation extrapolated from triple and quadruple zeta (both by PySCF), and Psi4's DLPNO-CCSD(T) less its local MP2 in triple zeta, with its normal cut-offs, but for a tight one on pairs and looser ones on triples. The bases are jun-cc-pV(n+d)Z for H, B to F and Al to Cl, cc-pwCVnZ for the d block, and aug-cc-pwCVnZ less its highest diffuse shell for the heavier p block, with core potentials from Cu on. The d block's outer cores and the heavier p block's d shells are correlated, and other cores are frozen. On 14 small reactions of ours, the local approximation was 0.014 eV (0.6% of their mean size) from canonical CCSD(T) on average, and at most 0.04 eV (3%), and bound every complex a little too weakly.", "water": "With outer waters, a water molecule's chemical potential is the step from (H₂O)₁₂ to (H₂O)₁₃, by the means of about 16 searches of each. Without them, it's that of one molecule in the continuum, at 55.34 mol/L.", "properties": "Charges, spins and Wiberg's bond orders are of ωB97M-V's orbitals in SMD, in intrinsic atomic orbitals that are built on the free atoms' Hartree–Fock orbitals. The frontier levels are that calculation's too, where the lowest empty one is often a diffuse state, and the dipole is about the centre of mass.", "tests": "Of 464 species that were searched again with twice the starts, 13 came out over 14 kJ/mol lower with outer waters, which is 2.5 powers of ten in a constant, and 13 as much higher. The largest fall was 25 kJ/mol. Of 925 searches of outer waters on ions that had several, 1 ended over 25 kJ/mol above their middle one, or the lower of two. Such a stray is left out, but wouldn't be noticed in a complex with a ligand, which nearly always has only one. In 189 reactions with no outer waters, ωB97M-V/def2-QZVPPD was 2.9 kJ/mol from the main method on average (4.2% of their free energies' mean size). In 189 reactions with no outer waters, ωB97M-V by Psi4 was 0.9 kJ/mol from the main method on average (1.3% of their free energies' mean size).", "runs": "The runs below include those on rival forms, whose warnings needn't apply to the forms that are used."}, "results": [{"model": "with 12 outer waters", "equation": "[AgCl₂]⁻ + Cl⁻ + H₂O ⇌ [AgCl₃(H₂O)]²⁻", "known_error": "Against 553 binding constants that were measured, or follow from measured constants, ωB97M-V's values with 12 outer waters were 2.5 powers of ten off on average (50% of their mean size), with a mean error of +1.8. The other methods' average misses were: PBE0-D3(BJ) 3.3, r²SCAN-D4 2.9, CCSD(T) 2.5 (on 131). Between like-charged cases that differ only in the ion or the ligand, the 2741 changes were off by 67% of their measured mean size, and 92% of the 1754 of a power of ten or more had the right sign. Within one oxidation state, the 2708 changes were off by 67% of their measured mean size, and 92% of the 1736 of a power of ten or more had the right sign. The check of ωB97M-V, whose marks were 2 powers of ten, 50% and 85%, was missed. For the 270 with a ligand that we class, like this one, as binding by one donor, the mean error was +0.3, with a standard deviation of 1.9. For the 12 with this case's charges, the mean error was −0.8, with a standard deviation of 2.0. For the 23 with this ion, the mean error was +0.3, with a standard deviation of 2.7. For the 39 with this ligand, the mean error was −1.0, with a standard deviation of 2.0.", "scatter": "Independent searches of one solute's outer waters scatter by about 6 kJ/mol, which here is a standard deviation of about 1.5 in the value.", "log₁₀ K of binding": {"ωB97M-V": -1.9, "PBE0-D3(BJ)": -4.3, "r²SCAN-D4": -2.9}, "agreement": "The 3 methods agree in sign, and span 2.4, or 126% of ωB97M-V's value. They share the structures and the model of the water, whose errors aren't in that spread."}, {"model": "with no outer waters", "equation": "[AgCl₂]⁻ + Cl⁻ ⇌ [AgCl₃]²⁻", "known_error": "Against 553 binding constants that were measured, or follow from measured constants, ωB97M-V's values with no outer waters were 9.3 powers of ten off on average (185% of their mean size), with a mean error of +9.3. The other methods' average misses were: PBE0-D3(BJ) 10.0, r²SCAN-D4 10.1, LC-ωPBE-D3(BJ) 10.4, CCSD(T) 9.1 (on 188). Between like-charged cases that differ only in the ion or the ligand, the 2741 changes were off by 121% of their measured mean size, and 93% of the 1754 of a power of ten or more had the right sign. Within one oxidation state, the 2708 changes were off by 120% of their measured mean size, and 93% of the 1736 of a power of ten or more had the right sign. The check of ωB97M-V, whose marks were 2 powers of ten, 50% and 85%, was missed. For the 270 with a ligand that we class, like this one, as binding by one donor, the mean error was +6.9, with a standard deviation of 5.1. For the 12 with this case's charges, the mean error was +3.5, with a standard deviation of 5.4. For the 23 with this ion, the mean error was +4.9, with a standard deviation of 3.1. For the 39 with this ligand, the mean error was +8.3, with a standard deviation of 4.2.", "log₁₀ K of binding": {"ωB97M-V": 0.3, "PBE0-D3(BJ)": -0.6, "r²SCAN-D4": -0.2, "LC-ωPBE-D3(BJ)": -0.5, "CCSD(T)": -1.0}, "agreement": "The 5 methods differ in sign, and span 1.3. They share the structures and the model of the water, whose errors aren't in that spread.", "in_another_continuum": {"ωB97M-V in C-PCM": -0.1}}], "free_energy's_parts_kJ_per_mol": {"ωB97M-V energy in a vacuum": 230.0, "ωB97M-V SMD solvation": -247.4, "B3LYP-D4 nuclear motion, with spin and symmetry": 15.8, "total with no outer waters": -1.6, "ωB97M-V change to the model with outer waters": 12.5, "total with 12 outer waters": 10.9}, "species": [{"species": "[AgCl₂]⁻", "spin": "singlet", "coordination_number": 2, "shape": "linear", "bonds_to_the_centre": [{"donor": "Cl", "B3LYP-D4_lengths_Å": [2.374, 2.374], "ωB97M-V_bond_orders": [0.33, 0.33]}], "ωB97M-V_charges_e": {"Ag": 0.58, "Cl, on average": -0.79}, "ωB97M-V_levels_eV": {"highest filled": -9.376, "lowest empty": 0.691}, "ωB97M-V_dipole_D": 0.0, "ωB97M-V_SMD_solvation_energy_kJ_per_mol": -198.8, "CCSD_T1_diagnostic": 0.0121, "B3LYP-D4_zero_point_energy_kJ_per_mol": 4.2, "B3LYP-D4_symmetric_stretch_of_the_bonds_to_the_centre_cm⁻¹": 238, "symmetry_number": 2, "searched": {"relaxations by the learned potential": 264, "constitutions ranked by DFT": 6, "forms that DFT began to relax": 6}, "its_clusters_with_outer_waters": [{"hydrogen_bonds_given_to_the_outer_waters": 0, "hydrogen_bonds_taken_from_them": 5, "ωB97M-V_charge_on_them_e": -0.23, "B3LYP-D4_bonds_to_the_centre_Å": {"Cl": [2.396, 2.407]}, "ωB97M-V_chemical_potential_less_that_with_no_outer_waters_kJ_per_mol": -0.1}]}, {"species": "Cl⁻", "spin": "singlet", "ωB97M-V_most_negative_donor's_charge_e": -1.0, "ωB97M-V_levels_eV": {"highest filled": -8.9, "lowest empty": 2.17}, "ωB97M-V_dipole_D": 0.0, "ωB97M-V_SMD_solvation_energy_kJ_per_mol": -269.7, "CCSD_T1_diagnostic": 0.0066, "B3LYP-D4_zero_point_energy_kJ_per_mol": 0.0, "symmetry_number": 1, "its_clusters_with_outer_waters": [{"hydrogen_bonds_given_to_the_outer_waters": 0, "hydrogen_bonds_taken_from_them": 4, "ωB97M-V_charge_on_them_e": -0.25, "ωB97M-V_chemical_potential_less_that_with_no_outer_waters_kJ_per_mol": -32.2}, {"hydrogen_bonds_given_to_the_outer_waters": 0, "hydrogen_bonds_taken_from_them": 4, "ωB97M-V_charge_on_them_e": -0.27, "ωB97M-V_chemical_potential_less_that_with_no_outer_waters_kJ_per_mol": -30.5}, {"hydrogen_bonds_given_to_the_outer_waters": 0, "hydrogen_bonds_taken_from_them": 4, "ωB97M-V_charge_on_them_e": -0.26, "ωB97M-V_chemical_potential_less_that_with_no_outer_waters_kJ_per_mol": -31.9}]}, {"species": "[AgCl₃]²⁻", "spin": "singlet", "coordination_number": 3, "shape": "trigonal planar", "bonds_to_the_centre": [{"donor": "Cl", "B3LYP-D4_lengths_Å": [2.554, 2.555, 2.556], "ωB97M-V_bond_orders": [0.21, 0.21, 0.21]}], "ωB97M-V_charges_e": {"Ag": 0.6, "Cl, on average": -0.87}, "ωB97M-V_levels_eV": {"highest filled": -8.457, "lowest empty": 0.759}, "ωB97M-V_dipole_D": 0.04, "ωB97M-V_SMD_solvation_energy_kJ_per_mol": -715.9, "CCSD_T1_diagnostic": 0.0096, "B3LYP-D4_zero_point_energy_kJ_per_mol": 4.1, "B3LYP-D4_symmetric_stretch_of_the_bonds_to_the_centre_cm⁻¹": 191, "symmetry_number": 6, "searched": {"relaxations by the learned potential": 352, "constitutions ranked by DFT": 4, "forms that DFT began to relax": 2}, "B3LYP-D4_harmonic_wavenumbers_cm⁻¹": "37 39 56 180 180 191", "B3LYP-D4_atoms_Å": "Ag 0.000 0.000 0.000; Cl -2.210 -0.339 -1.235; Cl 0.654 -1.557 1.916; Cl 1.568 1.898 -0.686", "forms_compared_with_outer_waters": {"about": "Each is from its own search, and as DFT left it. Their free energies are by ωB97M-V and the learned potential's vibrations, and are unsure by about 10 kJ/mol. ", "forms": [{"form": "[AgCl₃(H₂O)]²⁻", "spin": "singlet", "shape": "tetrahedral", "donors": {"Cl": 3, "H₂O": 1}, "free_energy_kJ_per_mol": 0}, {"form": "[AgCl₃]²⁻", "spin": "singlet", "shape": "trigonal planar", "donors": {"Cl": 3}, "free_energy_kJ_per_mol": 25}]}, "its_clusters_with_outer_waters": [{"its_form_in_this_cluster": {"form": "[AgCl₃(H₂O)]²⁻", "spin": "singlet", "shape": "tetrahedral", "donors": {"Cl": 3, "H₂O": 1}}, "hydrogen_bonds_given_to_the_outer_waters": 1, "hydrogen_bonds_taken_from_them": 8, "ωB97M-V_charge_on_them_e": -0.43, "B3LYP-D4_bonds_to_the_centre_Å": {"Cl": [2.554, 2.625, 2.748], "H₂O": [2.569]}, "ωB97M-V_chemical_potential_less_that_with_no_outer_waters_kJ_per_mol": -19.1}], "the_first_cluster's_B3LYP-D4_atoms_Å": "Ag 0.000 0.000 0.000; Cl -2.734 0.160 -0.230; Cl 0.361 -1.574 1.979; Cl 1.200 2.318 -0.279; O -1.654 2.752 1.267; H -2.083 1.981 0.832; H -0.770 2.781 0.845; O -4.106 1.698 -4.233; H -3.948 2.478 -4.787; H -3.206 1.392 -3.962; O -0.774 3.400 -2.545; H -0.094 3.149 -1.885; H -1.512 3.769 -1.998; O -0.571 1.186 3.398; H -1.054 1.713 2.723; H -0.397 0.315 2.982; O 2.125 3.877 5.054; H 2.114 3.452 4.163; H 1.649 4.713 4.939; O 0.451 -0.727 -2.422; H -0.272 -0.182 -2.813; H 0.149 -1.643 -2.516; O 1.915 2.292 2.830; H 1.832 2.455 1.867; H 1.033 1.924 3.078; O -1.694 0.903 -3.139; H -2.087 0.651 -2.274; H -1.336 1.815 -2.969; O -2.831 4.286 -0.908; H -3.548 3.655 -1.161; H -2.472 3.912 -0.077; O 3.016 -0.248 3.151; H 2.759 0.691 3.004; H 2.260 -0.744 2.769; O 2.375 -0.252 5.907; H 1.695 0.456 5.955; H 2.624 -0.283 4.956; O -4.701 2.347 -1.577; H -4.203 1.630 -1.133; H -4.572 2.164 -2.537; O 0.434 1.802 5.959; H -0.016 1.594 5.113; H 0.996 2.579 5.741"}], "run_times": ["a search by a learned potential (OrbMol-v2, with a cheap continuum), with single points by B3LYP-D4 in C-PCM water in PySCF, 3 runs (3 to 4 atoms): 18 to 45 s each on 8 vCPUs (AMD EPYC, Intel Xeon).", "relaxation of the likeliest forms by B3LYP-D4 in C-PCM water, in PySCF, 5 runs (3 to 9 atoms): 17 to 132 s each on 4 vCPUs (AMD EPYC).", "a search by a learned potential (OrbMol-v2, with a cheap continuum), with single points and forces by B3LYP-D4 in C-PCM water in PySCF, 2 runs (7 to 9 atoms): 67 to 74 s each on 8 vCPUs (AMD EPYC).", "vibrations by B3LYP-D4 in C-PCM water, in PySCF, 3 runs (3 to 4 atoms): 5 to 38 s each on 4 vCPUs (AMD EPYC).", "def2-TZVPD single points in PySCF, in four functionals in SMD water, and in ωB97M-V also in C-PCM and a vacuum, 4 runs (1 to 4 atoms): 9 to 90 s each on 4 vCPUs (AMD EPYC).", "a search for forms with more bound waters by a learned potential (OrbMol-v2, with a cheap continuum), with single points by B3LYP-D4 in C-PCM water in PySCF, 2 runs (7 to 9 atoms): 19 to 34 s each on 8 vCPUs (AMD EPYC, Intel Xeon).", "a search of outer waters by a learned potential (OrbMol-v2, with a cheap continuum), 7 runs (37 to 43 atoms): 286 to 709 s each on 32 vCPUs (AMD EPYC, Intel Xeon).", "relaxation with outer waters by B3LYP-D4 in C-PCM water, in PySCF, 7 runs (37 to 43 atoms): 310 to 1,213 s each on 16 vCPUs (AMD EPYC, Intel Xeon).", "def2-TZVPD single points in PySCF, in three functionals in SMD water, 4 runs (37 to 39 atoms): 535 to 734 s each on 8 vCPUs (AMD EPYC, Intel Xeon).", "def2-TZVPD single points in PySCF, in three functionals in SMD water, 3 runs (40 to 43 atoms): 568 to 688 s each on 16 vCPUs (AMD EPYC, Intel Xeon).", "vibrations with outer waters by B3LYP-D4 in C-PCM water, in PySCF, 6 runs (37 to 43 atoms): 642 to 1,136 s each on 32 vCPUs (AMD EPYC).", "single point by B3LYP-D4 in C-PCM water, in PySCF (1 atoms): 11 s on 4 vCPUs (AMD EPYC)."]}